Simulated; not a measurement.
{"formula": "NaMnSb", "space_group": "P4/nmm", "property": "electronic permittivity and Born charges", "method": {"name": "HSE06 perturbation theory, with the ions held, on the structure from r²SCAN, in its magnetic order", "program": "dft", "known_error": "In our tests of HSE06 on 15 magnetic insulators, beside four in which it gave no value or didn't finish, the electronic permittivity was typically 6% from the measured one, and no crystal's mean error was much over 10%, except in two compounds of Eu, whose values were 20 and 51% too high."}, "notes": ["The indices and the reflectance, at normal incidence, hold well below the gap and above the vibrations, and the polarisability is by Clausius and Mossotti's relation. A single permittivity is a mean over directions, and the single index and the reflectance follow from the mean electronic permittivity. The principal indices are listed lowest first, and the birefringence is their spread.", "Tensors have x along a and y in the plane of a and b, and a Born tensor is that of the atom at its site's listed position, with a row for each direction of the field.", "The structure's stability wasn't tested in HSE06.", "The values leave out spin–orbit coupling.", "The remaining notes are on the crystal's structure and ground state.", "r²SCAN can choose the wrong magnetic order, or give one to a crystal that really has none."], "caution": "Some of these results are doubtful; see the notes after them.", "values": {"electronic_permittivity": 8.44, "refractive_index": 2.91, "principal_refractive_indices": [2.642, 3.029, 3.029], "birefringence": 0.387, "reflectance_below_the_gap": 0.238, "electronic_polarisability_Å3_per_formula_unit": 12.6, "electronic_permittivity_tensor": [[9.18, 0, 0], [0, 9.18, 0], [0, 0, 6.98]], "born_charges_e": [{"site": "Na", "mean": 1.3, "tensor": [[1.2, 0, 0], [0, 1.2, 0], [0, 0, 1.49]]}, {"site": "Mn", "mean": 1.01, "tensor": [[1.37, 0, 0], [0, 1.37, 0], [0, 0, 0.3]]}, {"site": "Sb", "mean": -2.31, "tensor": [[-2.57, 0, 0], [0, -2.57, 0], [0, 0, -1.79]]}]}, "structure": {"origin_choice": 2, "cell": {"a": 4.45, "c": 7.487}, "sites": [["Na", "2c", 0.25, 0.25, 0.348], ["Mn", "2a", 0.75, 0.25, 0], ["Sb", "2c", 0.25, 0.25, 0.7798]], "relaxed_in": "r²SCAN", "starting_structure": "a calculated one from the Materials Project"}, "ground_state": {"method": "r²SCAN", "program": "dft", "energy_above_hull_meV_per_atom": 0, "magnetic_order": "antiferromagnetic"}, "notes_on_the_results": {"notes": ["Where the gap without exact exchange is narrow or closed, as it is here, HSE06's electronic permittivity can be far off.", "The remaining notes are on the crystal's structure and ground state.", "Without a U, the gap in r²SCAN of a compound with moments on an open d shell can be several times too narrow."]}, "run_times": {"this_property": ["HSE06 single point (6 atoms, 75 k-points, spin-polarised): 32 s on 16 vCPUs (Intel Xeon).", "HSE06 DFPT permittivity and Born charges with their ground state (6 atoms, 75 k-points, 864-point k-mesh for the field's response in a reduced basis, 1,152-point k-mesh for the sum of the electric susceptibility, 18-point k-mesh for the exact exchange in that response, spin-polarised): 8.9 min on 32 vCPUs (Intel Xeon).", "Together these used 4.9 vCPU-hours."]}}